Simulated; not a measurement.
{"formula": "CsGeI3", "space_group": "R3m", "property": "the gap's shift by zero-point motion and by warming, and its slope", "method": {"name": "the gap with temperature, starting from the crystal as relaxed in r²SCAN+rVV10", "program": "VASP 6.6.1; our DFT code; the learned potential PET-OMAD", "settings": {"functional": "r2SCAN"}, "run_in": "r²SCAN", "in_general": "Second-order perturbation theory (Allen, Heine and Cardona, non-adiabatic) shifts the ground state's band edges by PBEsol's or r²SCAN's harmonic phonons, corrected for long polar waves. Thermal expansion comes from a learned potential, which relaxes the crystal itself, and its effect from the ground state's method. Anharmonicity, spin–orbit coupling and excitons are omitted. PBE's zero-point shifts mostly lie within 25% of measured ones (Miglio and others, 2020), and slopes are usually too gentle. A run that names no functional takes r²SCAN where the tool allows that for the crystal, and otherwise PBEsol. In our tests on 15 crystals, r²SCAN's zero-point shifts were 40% over measured ones at the median. PBEsol's shifts are ABINIT's or Quantum ESPRESSO 7.5's, with our own pseudopotentials. r²SCAN's are VASP's, from displaced supercells. Our scripts join the sums and work out α, the expansion, supercells' force constants and, outside ABINIT, the longest waves."}, "values": {"zero-point_shift_of_the_gap_with_r²SCAN's_phonons_in_meV": null, "shift_of_the_gap_at_300_K_from_the_static_crystal's_with_r²SCAN's_phonons_in_meV": null, "change_of_the_gap_with_temperature_near_300_K_with_r²SCAN's_phonons_in_meV/K": null, "change_of_the_gap_with_temperature_near_300_K_at_a_fixed_lattice_with_r²SCAN's_phonons_in_meV/K": 0.335, "zero-point_shift_of_the_gap_at_a_fixed_lattice_with_r²SCAN's_phonons_in_meV": -30, "shift_of_the_gap_at_300_K_at_a_fixed_lattice_with_r²SCAN's_phonons_in_meV": 72, "band_gap_at_300_K_with_r²SCAN's_phonons_in_eV": null, "Fröhlich_coupling_α_of_the_more_strongly_coupled_carrier_with_r²SCAN's_phonons": 1.4}, "structure": {"cell": {"a": 8.322, "c": 10.51}, "sites": [["Cs", "3a", 0, 0, 0], ["Ge", "3a", 0, 0, 0.4682], ["I", "9b", 0.1657, 0.8343, 0.3367]], "relaxed_in": "r²SCAN+rVV10", "starting_structure": "a measured one from the Crystallography Open Database"}, "notes_on_the_results": {"notes": ["The gap with temperature, by the non-adiabatic theory of Allen, Heine and Cardona in VASP, with r²SCAN's electrons and harmonic phonons in the ground state's own cell. Between the ground state's band edges this calculation has a gap of 0.84 eV.", "At a fixed lattice, zero-point motion moves the valence edge (at the zone-boundary point k = (0, 0, 1.5)) by +9 meV and the conduction edge (at the zone-boundary point k = (0, 0, 1.5)) by −22, and so the gap by −30. At 300 K these are −84, −12 and +72 meV.", "For comparison, the long-range field of polar phonons alone would bind a hole by 14 meV (α = 0.88, with ⟨√m⟩² = 0.12 electron masses), and an electron by 24 meV (α = 1.4, with ⟨√m⟩² = 0.3 electron masses). That is Fröhlich's αħω, with ε∞ = 6.8, ε₀ = 16.5 and a mean polar phonon of 16 meV. The Born charges and ε∞ are by perturbation theory in our DFT code, with r²SCAN.", "The phonons' mean energy is 9 meV. The atoms' root mean square displacements along one axis at 0 and 300 K are, in pm: Ge 5.0 and 13.8; I 5.4 and 19.5; Cs 6.2 and 22.7.", "The thermal expansion is left out, since in the learned potential PET-OMAD, which relaxes the structure in place of DFT, some modes change so steeply with strain that the approximation fails by 300 K, as it does near a soft mode or in a very anharmonic crystal. Taken at face value it gives a mean linear coefficient of 60.5 × 10⁻⁶/K.", "Without the expansion there are no totals. At a fixed lattice, the gap changes by +0.335 meV/K near 300 K.", "The phonons were calculated in one supercell, of 40 atoms and with one wave vector for its electrons, and interpolated to a mesh of 20×20×20, with a correction for longer polar waves. Halving that mesh moves the shifts at 0 and 300 K by 20 and 2 meV, and the slope by 0.08 meV/K, so they are rough. The sum's broadening, of 20 meV, makes the polar phonons' part of the slope a tenth or two too steep. The interpolation has the atoms' dipoles but not their quadrupoles, which overstates the piezoelectric coupling to sound, and can steepen the gap's fall by a few hundredths of a meV/K. I and Cs move so far that anharmonicity, which is left out, probably matters at 300 K. Spin–orbit coupling is left out, which with I can change an edge and its shift."]}, "run_times": {"this_calculation": ["Our DFT code, r²SCAN single point (5 atoms, 108 k-points): 11 s on 4 vCPUs (AMD EPYC).", "Our DFT code, r²SCAN DFPT permittivity and Born charges with their ground state (5 atoms, 108 k-points, 384-point non-uniform k-mesh for the field's response in a reduced basis): 9.8 min on 4 vCPUs (Intel Xeon).", "The learned potential PET-OMAD, relaxation, and quasi-harmonic phonons in supercells (5-atom unit cell): 58 s on 4 vCPUs (AMD EPYC)."]}}